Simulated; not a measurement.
{"material": "amorphous Nb₀.₆Ge₀.₄O₂.₃ on Si", "family": "amorphous insulators on silicon, germanium and other cubic channels", "design": {"channel": "Si", "host": "Nb", "guest": "Ge", "share": 0.4, "nitrogen": 0}, "what": "one periodic stack of amorphous Nb₀.₆Ge₀.₄O₂.₃ and Si(001), with two interfaces", "formula": "Nb20Ge13O92Si88", "method": "A stack is periodic, with two abrupt interfaces on Si(001), and has no native oxide, interlayer, hydrogen or fixed charge. The insulator has just enough extra anions to take the electrons of the faces' cut bonds. The insulator was melted and quenched between the faces by the learned potential PET-MAD, with every mass set to 25 u, under restraints that keep the channel whole, its back bonds free of anions, the anions apart and the film unpolarised. Then r²SCAN relaxed it for up to about eight steps at one k-point, with the channel's inner planes held, and lined up the two sides by the potentials at their atoms. The insulator's edges are medians over 6 cells of the glass alone, which PET-MAD quenched and r²SCAN relaxed. They are from PBE0 with 1/ε∞ of exact exchange, in one snapshot of PET-MAD's zero-point and 300 K vibrations. The channel's edges are HSE06's at r²SCAN's lattice, with the valence edge raised as spin–orbit coupling raises r²SCAN's. The code is our DFT code, but for the channel's lattice and spin–orbit shift and the glass's ε∞, which are VASP's.", "check_against_measurements": {"summary": "This method failed its check, against internal photoemission from one group on 12 channels and photoemission from seven groups on silicon. Between channels, a change in the insulator's conduction edge over the channel's valence edge was 0.68 eV off (root mean square), where 0.5 was allowed and predicting no change gives 0.70. A change of insulator was 0.69 eV off for electrons, against 0.64, and 0.87 for holes, against 0.92. Without silica, both were about twice as far off as predicting no change. Against internal photoemission, the conduction edges of insulators other than silica lay 0.5 eV too low on silicon, on average, and 0.5 eV too high on germanium. Barriers for holes were 0.7 eV too high on average, and Al₂O₃'s and HfO₂'s on silicon 0.9 to 2.3 eV too high. Nine of the alloy channels weren't compared, SiGe among them. The channel's gap, which the barrier for electrons subtracts, is unchecked, as are the density, the permittivity and the bonds.", "properties": {}}, "caveats": ["The potential feels no long-range field, and it sets where the ions near the interface end up, and so the interface's dipole. Melting eight pairs again in r²SCAN moved their mean barriers by up to 0.7 eV, and the standard errors leave that out.", "A stack has a gap if r²SCAN gives it over 0.3 eV at its one k-point. The others are averaged in, and the mean is unsound if they are the majority.", "By our own rule, a cell is partly crystallised if its cations' strongest Bragg peak is over half a perfect crystal's. Glassy ones have 0.15 to 0.4 of it, and some lie between.", "The hybrid's gaps of these glasses can miss those of real films by about 2 eV either way. Silica's is 9.9 eV against a measured 8.9 (Afanas'ev and Stesmans, 2000)."], "this_stack": {"electron_barrier_ev": 0.654, "hole_barrier_ev": 4.413, "r2scan_gap_at_one_k_point_ev": 0.005}, "mean_of_all_stacks": {"electron_barrier_ev": 1.061, "hole_barrier_ev": 4.006, "percent_with_a_gap": 50.0}, "partly_crystallised": false, "strongest_bragg_peak_of_the_cations": 0.283, "mean_atom_of_the_channel_faces": {"bonds_to_insulator_anions": 2.188, "bonds_to_insulator_cations": 0.0, "bonds_along_the_face": 0.0, "share_with_under_four_bonds": 0.0}, "largest_force_left_ev_angstrom": 1.195, "quench_ps": 14.4, "structure_from_learned_potential": {"lattice_angstrom": [[10.88, 0.0, 0.0], [0.0, 10.88, 0.0], [0.0, 0.0, 34.463]], "sites_fractional": [["Si", 0.9775, 0.981, 0.4082], ["Si", 0.275, 0.2716, 0.3959], ["Si", 0.0151, 0.5299, 0.3916], ["Si", 0.227, 0.7267, 0.3964], ["Si", 0.5271, 0.0152, 0.397], ["Si", 0.7212, 0.2325, 0.3946], ["Si", 0.4867, 0.4686, 0.3922], ["Si", 0.7845, 0.7616, 0.3987], ["Si", 0.1262, 0.3762, 0.3571], ["Si", 0.3779, 0.1211, 0.3574], ["Si", 0.1201, 0.8774, 0.3573], ["Si", 0.3734, 0.6202, 0.357], ["Si", 0.6207, 0.3649, 0.3504], ["Si", 0.8759, 0.1203, 0.3586], ["Si", 0.6318, 0.868, 0.359], ["Si", 0.8812, 0.6357, 0.3512], ["Si", 0.999, 0.2482, 0.3181], ["Si", 0.2487, 0.999, 0.3177], ["Si", 0.0059, 0.7577, 0.3138], ["Si", 0.2497, 0.4991, 0.316], ["Si", 0.4942, 0.2427, 0.3138], ["Si", 0.7509, 0.9982, 0.3175], ["Si", 0.5004, 0.7487, 0.3182], ["Si", 0.7505, 0.5009, 0.3159], ["Si", 0.125, 0.125, 0.2762], ["Si", 0.375, 0.375, 0.2762], ["Si", 0.125, 0.625, 0.2762], ["Si", 0.375, 0.875, 0.2762], ["Si", 0.625, 0.125, 0.2762], ["Si", 0.875, 0.375, 0.2762], ["Si", 0.625, 0.625, 0.2762], ["Si", 0.875, 0.875, 0.2762], ["Si", 0.0, 0.0, 0.2368], ["Si", 0.25, 0.25, 0.2368], ["Si", 0.0, 0.5, 0.2368], ["Si", 0.25, 0.75, 0.2368], ["Si", 0.5, 0.0, 0.2368], ["Si", 0.75, 0.25, 0.2368], ["Si", 0.5, 0.5, 0.2368], ["Si", 0.75, 0.75, 0.2368], ["Si", 0.125, 0.375, 0.1973], ["Si", 0.375, 0.125, 0.1973], ["Si", 0.125, 0.875, 0.1973], ["Si", 0.375, 0.625, 0.1973], ["Si", 0.625, 0.375, 0.1973], ["Si", 0.875, 0.125, 0.1973], ["Si", 0.625, 0.875, 0.1973], ["Si", 0.875, 0.625, 0.1973], ["Si", 0.0, 0.25, 0.1578], ["Si", 0.25, 0.0, 0.1578], ["Si", 0.0, 0.75, 0.1578], ["Si", 0.25, 0.5, 0.1578], ["Si", 0.5, 0.25, 0.1578], ["Si", 0.75, 0.0, 0.1578], ["Si", 0.5, 0.75, 0.1578], ["Si", 0.75, 0.5, 0.1578], ["Si", 0.125, 0.125, 0.1184], ["Si", 0.375, 0.375, 0.1184], ["Si", 0.125, 0.625, 0.1184], ["Si", 0.375, 0.875, 0.1184], ["Si", 0.625, 0.125, 0.1184], ["Si", 0.875, 0.375, 0.1184], ["Si", 0.625, 0.625, 0.1184], ["Si", 0.875, 0.875, 0.1184], ["Si", 0.9955, 0.0005, 0.0779], ["Si", 0.2473, 0.2535, 0.0778], ["Si", 0.9957, 0.4984, 0.078], ["Si", 0.2478, 0.7559, 0.0793], ["Si", 0.4921, 0.0042, 0.0792], ["Si", 0.7439, 0.2548, 0.0776], ["Si", 0.4939, 0.5017, 0.0789], ["Si", 0.748, 0.7546, 0.0797], ["Si", 0.1151, 0.3714, 0.0364], ["Si", 0.3766, 0.1343, 0.0388], ["Si", 0.1223, 0.8755, 0.0385], ["Si", 0.3722, 0.6331, 0.04], ["Si", 0.6081, 0.3733, 0.038], ["Si", 0.8519, 0.1112, 0.0409], ["Si", 0.6142, 0.8736, 0.0416], ["Si", 0.8702, 0.6294, 0.0406], ["Si", 0.0551, 0.246, 0.9806], ["Si", 0.2283, 0.0256, 0.0022], ["Si", 0.0157, 0.7285, 0.0001], ["Si", 0.2255, 0.5293, 0.0037], ["Si", 0.5223, 0.2381, 0.9859], ["Si", 0.7093, 0.0108, 0.9998], ["Si", 0.5173, 0.7323, 0.9987], ["Si", 0.7199, 0.5264, 0.0045], ["O", 0.784, 0.7288, 0.6864], ["O", 0.1024, 0.9371, 0.4344], ["O", 0.2198, 0.9671, 0.7283], ["O", 0.681, 0.8842, 0.6299], ["O", 0.7952, 0.4615, 0.969], ["Ge", 0.9799, 0.164, 0.5537], ["O", 0.0051, 0.0012, 0.704], ["O", 0.746, 0.3233, 0.431], ["O", 0.5947, 0.6453, 0.6221], ["O", 0.8085, 0.7913, 0.8293], ["O", 0.7279, 0.167, 0.9033], ["Ge", 0.1802, 0.5753, 0.7652], ["O", 0.3806, 0.3718, 0.4089], ["O", 0.6244, 0.345, 0.7154], ["Ge", 0.5196, 0.4333, 0.8413], ["O", 0.8842, 0.7912, 0.7586], ["O", 0.4504, 0.8354, 0.591], ["Nb", 0.0114, 0.3486, 0.7207], ["Nb", 0.7753, 0.401, 0.5295], ["O", 0.5234, 0.282, 0.8586], ["Ge", 0.7017, 0.6444, 0.584], ["O", 0.6548, 0.1445, 0.6051], ["O", 0.6862, 0.9793, 0.8648], ["O", 0.1345, 0.3023, 0.9446], ["O", 0.4639, 0.8368, 0.7608], ["O", 0.6228, 0.6302, 0.9874], ["O", 0.7215, 0.1165, 0.7486], ["O", 0.7377, 0.495, 0.5739], ["Nb", 0.5687, 0.1146, 0.8641], ["O", 0.2766, 0.7479, 0.6884], ["O", 0.466, 0.0534, 0.905], ["O", 0.489, 0.0252, 0.824], ["O", 0.917, 0.9556, 0.9017], ["Nb", 0.0402, 0.0865, 0.6498], ["O", 0.2402, 0.8617, 0.8947], ["O", 0.6433, 0.7273, 0.5449], ["Nb", 0.8364, 0.0706, 0.8697], ["O", 0.8534, 0.5536, 0.8424], ["O", 0.0296, 0.795, 0.8444], ["Ge", 0.5423, 0.7966, 0.6311], ["O", 0.0604, 0.2383, 0.68], ["O", 0.3002, 0.7686, 0.4358], ["O", 0.2173, 0.6127, 0.8858], ["Nb", 0.7502, 0.4948, 0.4484], ["O", 0.7519, 0.9296, 0.9622], ["O", 0.6093, 0.3136, 0.953], ["O", 0.4701, 0.8281, 0.8763], ["O", 0.3039, 0.4837, 0.966], ["O", 0.4947, 0.8127, 0.678], ["O", 0.9625, 0.7765, 0.9584], ["Nb", 0.9116, 0.669, 0.722], ["Nb", 0.1297, 0.0875, 0.4647], ["Ge", 0.0818, 0.0301, 0.7491], ["Ge", 0.7189, 0.2057, 0.6998], ["O", 0.0243, 0.1722, 0.7637], ["Nb", 0.6452, 0.4805, 0.7462], ["O", 0.5923, 0.7202, 0.819], ["O", 0.8004, 0.5551, 0.7475], ["O", 0.3132, 0.3733, 0.8911], ["Ge", 0.5213, 0.835, 0.5442], ["O", 0.0021, 0.7699, 0.6746], ["O", 0.0961, 0.4058, 0.8524], ["Ge", 0.9353, 0.8574, 0.8046], ["O", 0.1085, 0.1099, 0.9896], ["O", 0.327, 0.6099, 0.749], ["Ge", 0.3672, 0.8794, 0.4653], ["O", 0.8703, 0.877, 0.4139], ["O", 0.0808, 0.1317, 0.5157], ["O", 0.9135, 0.2356, 0.9638], ["Ge", 0.2885, 0.348, 0.9396], ["Nb", 0.8373, 0.8215, 0.6434], ["Nb", 0.4778, 0.8461, 0.8217], ["O", 0.4798, 0.953, 0.4375], ["O", 0.2926, 0.9744, 0.9624], ["Nb", 0.3887, 0.9037, 0.9218], ["O", 0.5541, 0.6053, 0.7235], ["O", 0.0526, 0.1552, 0.6], ["O", 0.6038, 0.1081, 0.9851], ["O", 0.9143, 0.4838, 0.4219], ["O", 0.8703, 0.4845, 0.4938], ["Nb", 0.7294, 0.6658, 0.8559], ["O", 0.1215, 0.6247, 0.4086], ["O", 0.625, 0.1238, 0.4087], ["O", 0.1197, 0.626, 0.9887], ["O", 0.5956, 0.4338, 0.7952], ["O", 0.7632, 0.733, 0.906], ["O", 0.9711, 0.4954, 0.6987], ["O", 0.8248, 0.3944, 0.8945], ["O", 0.4253, 0.7995, 0.5056], ["O", 0.0744, 0.9165, 0.7841], ["O", 0.3087, 0.805, 0.8182], ["Nb", 0.4281, 0.7287, 0.7229], ["O", 0.1694, 0.5975, 0.8152], ["Nb", 0.9285, 0.3875, 0.8483], ["O", 0.0852, 0.6788, 0.7393], ["O", 0.2705, 0.9949, 0.4821], ["Nb", 0.1891, 0.7529, 0.8541], ["O", 0.8617, 0.0549, 0.5547], ["O", 0.6516, 0.4543, 0.4937], ["O", 0.8826, 0.0168, 0.8132], ["O", 0.9095, 0.9815, 0.6363], ["O", 0.8818, 0.3455, 0.7982], ["Ge", 0.2413, 0.4785, 0.8578], ["Nb", 0.7766, 0.3146, 0.9386], ["O", 0.17, 0.9706, 0.6477], ["O", 0.6066, 0.536, 0.8683], ["O", 0.7571, 0.6723, 0.4356], ["Nb", 0.1514, 0.857, 0.69], ["O", 0.7211, 0.178, 0.8258], ["O", 0.3901, 0.2437, 0.9613], ["O", 0.585, 0.5161, 0.4234], ["O", 0.9181, 0.3087, 0.5492], ["O", 0.3715, 0.4775, 0.8268], ["O", 0.6878, 0.2429, 0.5281], ["O", 0.9393, 0.2106, 0.8618], ["O", 0.2149, 0.2081, 0.4353], ["O", 0.583, 0.9795, 0.5368], ["Ge", 0.8465, 0.8445, 0.9318], ["O", 0.8417, 0.7136, 0.6014], ["Nb", 0.8317, 0.1734, 0.7843], ["Nb", 0.6907, 0.1013, 0.5584], ["O", 0.4672, 0.7971, 0.9584], ["O", 0.8506, 0.2901, 0.7296], ["O", 0.9702, 0.1035, 0.4389], ["O", 0.1321, 0.4233, 0.7543]]}, "structure_after_r2scan": {"lattice_angstrom": [[10.88, 0.0, 0.0], [0.0, 10.88, 0.0], [0.0, 0.0, 34.463]], "sites_fractional": [["Si", 0.9536, 0.9994, 0.4077], ["Si", 0.2795, 0.2741, 0.3937], ["Si", 0.0184, 0.5298, 0.3898], ["Si", 0.2417, 0.7088, 0.3983], ["Si", 0.5269, 0.0166, 0.3968], ["Si", 0.7161, 0.2358, 0.3947], ["Si", 0.4902, 0.4658, 0.3911], ["Si", 0.7853, 0.7615, 0.3963], ["Si", 0.1279, 0.3756, 0.3568], ["Si", 0.3822, 0.1236, 0.3574], ["Si", 0.1532, 0.8754, 0.3642], ["Si", 0.3799, 0.6148, 0.3561], ["Si", 0.6243, 0.3666, 0.3499], ["Si", 0.871, 0.1267, 0.3591], ["Si", 0.63, 0.868, 0.3594], ["Si", 0.8872, 0.6385, 0.3503], ["Si", 0.0006, 0.2485, 0.3179], ["Si", 0.2541, 0.0023, 0.3177], ["Si", 0.0126, 0.769, 0.3164], ["Si", 0.2504, 0.4982, 0.3154], ["Si", 0.4968, 0.245, 0.3134], ["Si", 0.7493, 0.9979, 0.3175], ["Si", 0.5014, 0.7494, 0.3176], ["Si", 0.7539, 0.5039, 0.3155], ["Si", 0.125, 0.125, 0.2762], ["Si", 0.375, 0.375, 0.2762], ["Si", 0.125, 0.625, 0.2762], ["Si", 0.375, 0.875, 0.2762], ["Si", 0.625, 0.125, 0.2762], ["Si", 0.875, 0.375, 0.2762], ["Si", 0.625, 0.625, 0.2762], ["Si", 0.875, 0.875, 0.2762], ["Si", 0.0, 0.0, 0.2368], ["Si", 0.25, 0.25, 0.2368], ["Si", 0.0, 0.5, 0.2368], ["Si", 0.25, 0.75, 0.2368], ["Si", 0.5, 0.0, 0.2368], ["Si", 0.75, 0.25, 0.2368], ["Si", 0.5, 0.5, 0.2368], ["Si", 0.75, 0.75, 0.2368], ["Si", 0.125, 0.375, 0.1973], ["Si", 0.375, 0.125, 0.1973], ["Si", 0.125, 0.875, 0.1973], ["Si", 0.375, 0.625, 0.1973], ["Si", 0.625, 0.375, 0.1973], ["Si", 0.875, 0.125, 0.1973], ["Si", 0.625, 0.875, 0.1973], ["Si", 0.875, 0.625, 0.1973], ["Si", 0.0, 0.25, 0.1578], ["Si", 0.25, 0.0, 0.1578], ["Si", 0.0, 0.75, 0.1578], ["Si", 0.25, 0.5, 0.1578], ["Si", 0.5, 0.25, 0.1578], ["Si", 0.75, 0.0, 0.1578], ["Si", 0.5, 0.75, 0.1578], ["Si", 0.75, 0.5, 0.1578], ["Si", 0.125, 0.125, 0.1184], ["Si", 0.375, 0.375, 0.1184], ["Si", 0.125, 0.625, 0.1184], ["Si", 0.375, 0.875, 0.1184], ["Si", 0.625, 0.125, 0.1184], ["Si", 0.875, 0.375, 0.1184], ["Si", 0.625, 0.625, 0.1184], ["Si", 0.875, 0.875, 0.1184], ["Si", 0.9982, 0.9998, 0.078], ["Si", 0.2511, 0.2505, 0.078], ["Si", 0.9986, 0.4966, 0.0781], ["Si", 0.2504, 0.7547, 0.0796], ["Si", 0.4948, 0.0026, 0.0792], ["Si", 0.7469, 0.2531, 0.0778], ["Si", 0.4979, 0.4995, 0.0788], ["Si", 0.7506, 0.7527, 0.0801], ["Si", 0.1235, 0.3718, 0.037], ["Si", 0.386, 0.1371, 0.0385], ["Si", 0.1286, 0.8772, 0.0388], ["Si", 0.378, 0.6339, 0.0408], ["Si", 0.6171, 0.3748, 0.0376], ["Si", 0.8624, 0.1169, 0.0403], ["Si", 0.6201, 0.8732, 0.0419], ["Si", 0.8769, 0.6313, 0.0412], ["Si", 0.0721, 0.2497, 0.9812], ["Si", 0.2391, 0.0263, 0.0032], ["Si", 0.0247, 0.7282, 0.0018], ["Si", 0.2338, 0.5297, 0.0048], ["Si", 0.5326, 0.2367, 0.9891], ["Si", 0.7182, 0.0107, 0.0012], ["Si", 0.5247, 0.7315, 1.0], ["Si", 0.7289, 0.529, 0.0052], ["O", 0.8227, 0.7312, 0.683], ["O", 0.1028, 0.9589, 0.404], ["O", 0.2494, 0.0111, 0.7278], ["O", 0.7202, 0.8973, 0.6333], ["O", 0.8066, 0.4705, 0.9687], ["Ge", 0.0119, 0.1809, 0.5538], ["O", 0.0333, 0.0208, 0.7023], ["O", 0.7436, 0.3229, 0.4318], ["O", 0.6382, 0.6575, 0.6185], ["O", 0.8398, 0.7963, 0.828], ["O", 0.7519, 0.1729, 0.9023], ["Ge", 0.2089, 0.5765, 0.7659], ["O", 0.3825, 0.3725, 0.4092], ["O", 0.6419, 0.3416, 0.7101], ["Ge", 0.5554, 0.4317, 0.8382], ["O", 0.9078, 0.8124, 0.7562], ["O", 0.4932, 0.8521, 0.5917], ["Nb", 0.0314, 0.3655, 0.7204], ["Nb", 0.8073, 0.4121, 0.5264], ["O", 0.5499, 0.2824, 0.8576], ["Ge", 0.7418, 0.6626, 0.5798], ["O", 0.6908, 0.1561, 0.5971], ["O", 0.7141, 0.9824, 0.8661], ["O", 0.1523, 0.3049, 0.9449], ["O", 0.4964, 0.8286, 0.7612], ["O", 0.6292, 0.6296, 0.9878], ["O", 0.7553, 0.1324, 0.7472], ["O", 0.7843, 0.5148, 0.5704], ["Nb", 0.596, 0.1174, 0.8669], ["O", 0.3058, 0.7753, 0.6973], ["O", 0.4905, 0.0539, 0.9064], ["O", 0.5195, 0.0267, 0.8254], ["O", 0.9394, 0.9587, 0.904], ["Nb", 0.0724, 0.1052, 0.6487], ["O", 0.2597, 0.8699, 0.8947], ["O", 0.6732, 0.7422, 0.5413], ["Nb", 0.8648, 0.0742, 0.8709], ["O", 0.8927, 0.5637, 0.844], ["O", 0.0629, 0.8014, 0.8399], ["Ge", 0.5863, 0.8057, 0.6313], ["O", 0.0819, 0.2575, 0.6808], ["O", 0.312, 0.7483, 0.4391], ["O", 0.2532, 0.6208, 0.8854], ["Nb", 0.7508, 0.4982, 0.4462], ["O", 0.7619, 0.9353, 0.962], ["O", 0.6313, 0.3041, 0.9547], ["O", 0.4855, 0.8308, 0.8761], ["O", 0.3161, 0.4887, 0.9672], ["O", 0.5281, 0.7973, 0.6772], ["O", 0.9731, 0.7769, 0.9598], ["Nb", 0.94, 0.6834, 0.722], ["Nb", 0.1399, 0.0939, 0.4658], ["Ge", 0.1062, 0.0531, 0.748], ["Ge", 0.7535, 0.216, 0.6982], ["O", 0.0372, 0.19, 0.7625], ["Nb", 0.687, 0.4695, 0.7428], ["O", 0.6207, 0.7253, 0.821], ["O", 0.8309, 0.5711, 0.7473], ["O", 0.3391, 0.38, 0.8924], ["Ge", 0.5505, 0.8489, 0.5434], ["O", 0.0405, 0.7923, 0.6761], ["O", 0.1265, 0.4111, 0.8538], ["Ge", 0.9637, 0.8686, 0.8023], ["O", 0.1224, 0.1111, 0.9886], ["O", 0.3552, 0.6011, 0.7474], ["Ge", 0.3758, 0.8684, 0.4651], ["O", 0.8732, 0.8761, 0.4122], ["O", 0.1191, 0.1567, 0.5152], ["O", 0.9302, 0.2407, 0.964], ["Ge", 0.3061, 0.3531, 0.9405], ["Nb", 0.8826, 0.8326, 0.6414], ["Nb", 0.5049, 0.8506, 0.8226], ["O", 0.4768, 0.9564, 0.4379], ["O", 0.3092, 0.9771, 0.9634], ["Nb", 0.4059, 0.9078, 0.9237], ["O", 0.5866, 0.5921, 0.7248], ["O", 0.0873, 0.1737, 0.5982], ["O", 0.6087, 0.1027, 0.9867], ["O", 0.9086, 0.4824, 0.417], ["O", 0.8963, 0.4777, 0.4879], ["Nb", 0.761, 0.6724, 0.8553], ["O", 0.1254, 0.6189, 0.4101], ["O", 0.6238, 0.1247, 0.4096], ["O", 0.1263, 0.6242, 0.9894], ["O", 0.6291, 0.4256, 0.7915], ["O", 0.7831, 0.74, 0.9055], ["O", 0.003, 0.5127, 0.6975], ["O", 0.8546, 0.3982, 0.8957], ["O", 0.4364, 0.8151, 0.5089], ["O", 0.0991, 0.9342, 0.7811], ["O", 0.3332, 0.8133, 0.8166], ["Nb", 0.459, 0.7223, 0.7233], ["O", 0.2072, 0.5974, 0.8162], ["Nb", 0.9578, 0.3975, 0.8509], ["O", 0.1046, 0.6794, 0.7455], ["O", 0.2485, 0.9665, 0.4748], ["Nb", 0.2198, 0.7597, 0.8536], ["O", 0.9002, 0.0671, 0.5495], ["O", 0.6726, 0.4772, 0.4954], ["O", 0.9085, 0.0247, 0.814], ["O", 0.9547, 0.9887, 0.6316], ["O", 0.9009, 0.3544, 0.8016], ["Ge", 0.274, 0.4842, 0.8579], ["Nb", 0.7944, 0.3217, 0.9403], ["O", 0.2124, 0.9991, 0.6472], ["O", 0.6477, 0.5312, 0.8646], ["O", 0.7579, 0.6754, 0.434], ["Nb", 0.1858, 0.891, 0.69], ["O", 0.7405, 0.1783, 0.8259], ["O", 0.4078, 0.2484, 0.961], ["O", 0.5843, 0.5153, 0.4236], ["O", 0.9477, 0.3231, 0.5493], ["O", 0.4061, 0.4786, 0.8271], ["O", 0.7244, 0.2526, 0.5205], ["O", 0.9626, 0.2141, 0.8608], ["O", 0.2146, 0.2067, 0.4335], ["O", 0.6136, 0.9899, 0.5316], ["Ge", 0.8612, 0.8505, 0.9334], ["O", 0.8794, 0.7365, 0.5964], ["Nb", 0.8542, 0.1853, 0.7866], ["Nb", 0.7268, 0.1113, 0.5508], ["O", 0.4778, 0.7934, 0.9583], ["O", 0.8616, 0.3305, 0.7309], ["O", 0.9752, 0.0674, 0.4506], ["O", 0.1548, 0.4264, 0.7549]]}, "definitions": "The barrier for holes is the channel's valence edge less the insulator's, and that for electrons is the insulator's conduction edge less the channel's. By our own rule, the glass's valence edge passes over one filled level for every 20 anions, which in oxides usually puts it 0.2 to 0.7 eV under the highest, and with nitrogen can put it further. Its conduction edge passes over up to as many empty levels that are spread over fewer than ten atoms.", "run_times": ["r²SCAN and HSE06 on the channel's crystal in our DFT code (8 atoms): 26 s on 16 vCPUs (Intel Xeon).", "melt, quench and vibrations of the glass with PET-MAD, 6 runs (99 atoms): 2,229 to 2,612 s each on 4 vCPUs (AMD EPYC).", "r²SCAN relaxation of the glass in our DFT code, 6 runs (99 atoms): 161 to 704 s each on 16 vCPUs (AMD EPYC, Intel Xeon).", "levels of the glass in our DFT code, once with HSE06 and twice with dielectric-dependent PBE0, 6 runs (99 atoms): 422 to 892 s each on 16 vCPUs (AMD EPYC, Intel Xeon).", "melt and quench of the insulator on the channel with PET-MAD, 10 runs (213 atoms): 1,018 to 1,329 s each on 16 vCPUs (AMD EPYC).", "r²SCAN relaxation of the stack in our DFT code, 10 runs (213 atoms): 157 to 333 s each on 16 vCPUs (AMD EPYC, Intel Xeon)."]}